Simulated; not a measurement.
{"formula": "Mg3ZnS4", "space_group": "P-43m", "property": "point defect", "of": {"defect": "Tm on Zn's site"}, "method": {"name": "HSE06 supercell at one k-point, with the atoms held where r²SCAN left them after a search in PBEsol, and corrected for its size, with the 4f electrons of Tm held in the core, as many as Tm³⁺ has", "program": "VASP 6.6.1, with our DFT code for the band gap and the permittivities, and pydefect 0.10.1 for the correction", "known_error": "This sort of defect wasn't checked systematically, but donors' levels deeper than 0.1 eV were 0.3 eV from measured ones on average, and anion vacancies' 0.5 eV; any level at which the 4f shell of Tm gains or loses an electron is missing, and so is any charge that needs one."}, "notes": ["The 4f electrons of Tm are held in the core, so any band edge, level or trapping that they would bring is left out.", "Only the nearest neighbours are listed, so longer bonds may be left out.", "The remaining notes are on the crystal's structure and ground state.", "The gap in r²SCAN is typically 20 to 30% too narrow, by our tests."], "caution": "Some of these results are doubtful; see the notes after them.", "values": {"host_band_gap_eV": 4.1, "stable_charges": [1, 0], "further_charges_may_be_stable": true, "transition_levels": [{"charges": "+1/0", "above_valence_band_eV": null, "below_conduction_band_eV": null}]}, "structure": {"cell": {"a": 5.594}, "sites": [["Mg", "3c", 0, 0.5, 0.5], ["Zn", "1a", 0, 0, 0], ["S", "4e", 0.2437, 0.2437, 0.2437]], "relaxed_in": "r²SCAN", "starting_structure": "a calculated one from the Alexandria database"}, "ground_state": {"method": "r²SCAN", "program": "our DFT code", "energy_above_hull_meV_per_atom": 35, "magnetic_order": "none"}, "notes_on_the_results": {"notes": ["Charges from +1 to −3 were calculated, in a supercell of 48 atoms whose images lie 9.7 Å apart. There, at one mean-value k-point, away from Γ, VASP relaxed 17 defect structures with PBEsol, and then, with r²SCAN, the best at each charge that the defect held. A relaxation stops, often at its first step in the second functional, once it is predicted to gain under 4 meV more in the first or 8 meV in the second, and that gain is counted. One that runs out of steps may have up to 50 meV left. The size correction (after Kumagai and Oba) uses a static permittivity of 6.8.", "VASP then ran HSE06 on three of the defect's structures and on the perfect cell, with the atoms held. Those are the states that were stable in r²SCAN or might become so, and the hybrid hasn't tested any other charge. The valence-band top is the perfect cell's highest level, moved by r²SCAN's step from its k-point to the true top, and the gap of 4.1 eV is HSE06's by our DFT code.", "As the Fermi level rises through the gap, the defect's charge goes from +1 to 0. (+1/0) isn't settled: at a charge of 0, the study in r²SCAN, with self-interaction taken out, traps its electron, and the hybrid binds it less than that study does, and by under 0.6 eV if at all, on a structure from that study. It isn't known whether the defect can turn negative.", "Counting from the valence-band top, the study from r²SCAN's energies, in the same gap, has (+1/0) at 3.61 eV. That study's energy at a charge of 0 isn't plain r²SCAN's, whose self-interaction tends to spread a carrier. The trapped electron's energy is taken from its orbital, as calculated in the same structure without that carrier.", "At a charge of +1, it has 4 S at 2.56 Å, where Zn had 4 S at 2.36 Å.", "With self-interaction taken out, the study in r²SCAN traps an electron 0.49 eV from the conduction-band bottom, at a charge of 0. Methods can differ by half an eV or more on such a carrier, even on one structure.", "These further numbers aren't settled. A state at a charge of 0 isn't counted, since a carrier is bound less than in r²SCAN with its self-interaction taken out. If it is counted, then by HSE06's own states, at +1 and 0, (+1/0) lies 0.22 eV below the conduction-band bottom.", "No starting structure put a second electron into the first one's distortion, so a state with two may lie lower than any here, which would deepen its level or add one.", "HSE06 often makes so wide a gap too narrow, by a few tenths of an eV or, in the widest, by over 2 eV, so levels may lie further from one edge or both than is given, and one just inside the true gap may be missed."]}, "run_times": {"this_property": ["Our DFT code, r²SCAN single point (8 atoms, 54 k-points): 2 s on 4 vCPUs (AMD EPYC 9R45).", "Our DFT code, HSE06 single point (8 atoms, 32 k-points): 11 s on 16 vCPUs (AMD EPYC).", "Our DFT code, r²SCAN single point with band energies (8 atoms, 108 k-points, bands at 4 k-points): 6 s on 4 vCPUs (AMD EPYC).", "Our DFT code, r²SCAN DFPT Γ-point phonons, permittivity and Born charges with their ground state (8 atoms, 54 k-points, further k-points of its own for the field's response): 38 s on 4 vCPUs (AMD EPYC).", "pydefect, finite-size charge corrections, 23 runs: 2 to 3 s each on 4 vCPUs (AMD EPYC), summing to 61 s.", "Its runs, timed or not, include those on the perfect crystal, and the semilocal search for the defect's structures."]}}